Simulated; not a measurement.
{"formula": "Sr2ZnSbAs", "space_group": "Cmc2_1", "property": "infrared spectrum", "method": {"name": "r²SCAN+rVV10, from the harmonic vibrations at Γ and the Born charges, with the response to a field in r²SCAN", "program": "dft", "known_error": "In our tests of r²SCAN on 200 measured infrared and Raman lines of 41 crystals, half of the frequencies were within 1.6% and nine in ten within 7%, soft ones worst, but no intensity was compared with a measurement."}, "notes": ["By symmetry, the optical modes are 5A2, seen in Raman spectra alone; and 9A1 + 4B1 + 9B2, seen in both Raman and infrared spectra.", "Only a few kinds of bond are examined in naming a mode's motion, so it may also stretch others.", "The lines are at their harmonic, transverse frequencies. Stability away from Γ wasn't calculated. Intensities are areas, averaged over directions and for a mole of the formula as it's written. A relative one has the largest as 100, and is null where symmetry forbids the line. Brackets give the direction of the field that is absorbed. Only the main shares of the kinetic energy are given.", "The values leave out spin–orbit coupling."], "caution": "The crystal's structure or ground state is in some doubt; see the notes after the results.", "structure": {"cell": {"a": 4.46, "b": 16.571, "c": 7.904}, "sites": [["Sr", "4a", 0, 0.0339, 0], ["Sr", "4a", 0, 0.2193, 0.3568], ["Zn", "4a", 0, 0.409, 0.1536], ["Sb", "4a", 0, 0.429, 0.7935], ["As", "4a", 0, 0.1625, 0.728]], "relaxed_in": "r²SCAN+rVV10", "starting_structure": "a calculated one from the Open Quantum Materials Database"}, "values": {"infrared_active_lines": 22, "strongest_line_cm-1": 153, "its_intensity_km_per_mol": 247, "total_intensity_km_per_mol": 1146, "highest_polar_longitudinal_frequency_cm-1": 199, "lines": [{"frequency_cm-1": 54, "symmetry": "A1 (∥ c)", "relative_intensity": 3, "raman_active": true, "kinetic_energy": "Sr 46%, Sb 40%"}, {"frequency_cm-1": 71, "symmetry": "A2", "relative_intensity": null, "raman_active": true, "kinetic_energy": "Sr 44%, As 31%, Zn 16%"}, {"frequency_cm-1": 74, "symmetry": "B2 (∥ b)", "relative_intensity": 4, "raman_active": true, "kinetic_energy": "Sr 33%, Zn 32%, Sb 18%"}, {"frequency_cm-1": 75, "symmetry": "A1 (∥ c)", "relative_intensity": 1, "raman_active": true, "kinetic_energy": "Zn 49%, Sr 26%, As 17%"}, {"frequency_cm-1": 86, "symmetry": "A1 (∥ c)", "relative_intensity": 7, "raman_active": true, "kinetic_energy": "Sr 48%, Zn 38%"}, {"frequency_cm-1": 89, "symmetry": "B1 (∥ a)", "relative_intensity": 0, "raman_active": true, "kinetic_energy": "Sr 66%, Sb 20%"}, {"frequency_cm-1": 93, "symmetry": "B2 (∥ b)", "relative_intensity": 0, "raman_active": true, "kinetic_energy": "Zn 46%, Sr 41%"}, {"frequency_cm-1": 96, "symmetry": "A2", "relative_intensity": null, "raman_active": true, "kinetic_energy": "Zn 38%, Sr 34%, Sb 18%"}, {"frequency_cm-1": 98, "symmetry": "A1 (∥ c)", "relative_intensity": 5, "raman_active": true, "kinetic_energy": "Sr 68%, Zn 20%"}, {"frequency_cm-1": 103, "symmetry": "B1 (∥ a)", "relative_intensity": 0, "raman_active": true, "kinetic_energy": "Zn 46%, Sr 26%"}, {"frequency_cm-1": 110, "symmetry": "B2 (∥ b)", "relative_intensity": 1, "raman_active": true, "kinetic_energy": "Sr 35%, Zn 24%, As 22%"}, {"frequency_cm-1": 120, "symmetry": "B2 (∥ b)", "relative_intensity": 57, "raman_active": true, "kinetic_energy": "Sb 51%, Sr 48%"}, {"frequency_cm-1": 121, "symmetry": "A2", "relative_intensity": null, "raman_active": true, "kinetic_energy": "Sb 68%, Sr 28%"}, {"frequency_cm-1": 123, "symmetry": "A1 (∥ c)", "relative_intensity": 12, "raman_active": true, "kinetic_energy": "Sb 57%, As 18%"}, {"frequency_cm-1": 125, "symmetry": "A2", "relative_intensity": null, "raman_active": true, "kinetic_energy": "Sr 84%"}, {"frequency_cm-1": 131, "symmetry": "B2 (∥ b)", "relative_intensity": 0, "raman_active": true, "kinetic_energy": "Sb 64%, As 16%"}, {"frequency_cm-1": 133, "symmetry": "A1 (∥ c)", "relative_intensity": 0, "raman_active": true, "kinetic_energy": "Sr 60%"}, {"frequency_cm-1": 145, "symmetry": "B2 (∥ b)", "relative_intensity": 39, "raman_active": true, "kinetic_energy": "Sr 72%, As 24%"}, {"frequency_cm-1": 148, "symmetry": "A1 (∥ c)", "relative_intensity": 53, "raman_active": true, "kinetic_energy": "Sr 56%, Sb 35%"}, {"frequency_cm-1": 153, "symmetry": "B1 (∥ a)", "relative_intensity": 100, "raman_active": true, "kinetic_energy": "Sr 55%, Sb 37%"}, {"frequency_cm-1": 161, "symmetry": "A1 (∥ c)", "relative_intensity": 52, "raman_active": true, "kinetic_energy": "As 62%, Zn 21%, Sr 16%"}, {"frequency_cm-1": 161, "symmetry": "B2 (∥ b)", "relative_intensity": 27, "raman_active": true, "kinetic_energy": "Zn 48%, Sr 29%, As 19%"}, {"frequency_cm-1": 165, "symmetry": "A2", "relative_intensity": null, "raman_active": true, "kinetic_energy": "As 51%, Zn 39%", "motion": "stretches Zn–As"}, {"frequency_cm-1": 166, "symmetry": "B1 (∥ a)", "relative_intensity": 72, "raman_active": true, "kinetic_energy": "As 47%, Zn 39%", "motion": "stretches Zn–As"}, {"frequency_cm-1": 169, "symmetry": "B2 (∥ b)", "relative_intensity": 0, "raman_active": true, "kinetic_energy": "Sr 48%, As 26%, Zn 22%"}, {"frequency_cm-1": 177, "symmetry": "B2 (∥ b)", "relative_intensity": 19, "raman_active": true, "kinetic_energy": "As 50%, Sr 48%"}, {"frequency_cm-1": 182, "symmetry": "A1 (∥ c)", "relative_intensity": 9, "raman_active": true, "kinetic_energy": "As 50%, Sr 25%, Zn 24%"}]}, "ground_state": {"method": "r²SCAN+rVV10", "program": "dft", "energy_above_hull_meV_per_atom": 23, "magnetic_order": "none"}, "notes_on_the_results": {"notes": ["The Born charges, as means over directions and each element's atoms, are 2.18 for Sr, 1.85 for Zn, −3.01 for Sb and −3.20 for As. A line's dipole needn't follow from the mean Born charges, since their principal values run from 1.13 to 3.56 for Sr and from 1.36 to 2.29 for Zn.", "The remaining notes are on the crystal's structure and ground state.", "In r²SCAN+rVV10, a gap as narrow as this crystal's is often half the real one, or less."]}, "run_times": {"this_property": ["r²SCAN+rVV10 finite-difference Γ-point phonons with their ground state (10 atoms, 160 k-points): 6.2 min on 16 vCPUs (Intel Xeon).", "r²SCAN DFPT permittivity and Born charges with their ground state (10 atoms, 160 k-points, further k-points of its own for the field's response): 45 s on 16 vCPUs (AMD EPYC).", "Together these used 1.9 vCPU-hours."]}}